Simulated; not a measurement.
{"formula": "Mg2GeSe4", "space_group": "Pnma", "property": "point defect", "of": {"defect": "Mg on Ge's site"}, "method": {"name": "HSE06 supercell at one k-point, with the atoms held where r²SCAN left them after a search in PBEsol, and corrected for its size", "program": "VASP 6.6.1, with our DFT code for the band gap and the permittivities, and pydefect 0.10.1 for the correction", "known_error": "This sort of defect wasn't checked systematically, but donors' levels deeper than 0.1 eV were 0.3 eV from measured ones on average, and anion vacancies' 0.5 eV; it binds localised holes less deeply than our study in r²SCAN, by up to 2 eV in the widest gaps."}, "notes": ["Charges from +4 to −2 were calculated, in a supercell of 56 atoms whose images lie 10.1 Å apart. There, at one mean-value k-point, away from Γ, VASP relaxed 25 defect structures with PBEsol, and then, with r²SCAN, the best at each charge that the defect held. A relaxation stops, often at its first step in the second functional, once it is predicted to gain under 4 meV more in the first or 8 meV in the second, and that gain is counted. One that runs out of steps may have up to 50 meV left. The size correction (after Kumagai and Oba) uses a static permittivity of 9.8 to 11.5 by axis.", "This Mg has no valence electron left to give once the defect's charge is −2, so at 0 and +2 the further holes are on the host's atoms. Only the nearest neighbours are listed, so longer bonds may be left out.", "The remaining notes are on the crystal's structure and ground state.", "The gap in r²SCAN is typically 20 to 30% too narrow, by our tests."], "caution": "Some of these results are doubtful; see the notes after them.", "values": {"host_band_gap_eV": 2.43, "stable_charges": [2, 0, -2], "transition_levels": [{"charges": "+2/0", "above_valence_band_eV": 0.72, "below_conduction_band_eV": 1.71}, {"charges": "0/-2", "above_valence_band_eV": 0.88, "below_conduction_band_eV": 1.55}]}, "structure": {"cell": {"a": 13.503, "b": 7.856, "c": 6.341}, "sites": [["Mg", "4a", 0, 0, 0], ["Mg", "4c", 0.2312, 0.25, 0.4968], ["Ge", "4c", 0.4116, 0.25, 0.9108], ["Se", "4c", 0.0709, 0.25, 0.748], ["Se", "4c", 0.4073, 0.25, 0.2787], ["Se", "8d", 0.168, 0.5157, 0.2458]], "relaxed_in": "r²SCAN", "starting_structure": "a calculated one from the Materials Project"}, "ground_state": {"method": "r²SCAN", "program": "our DFT code", "energy_above_hull_meV_per_atom": 0, "magnetic_order": "none"}, "notes_on_the_results": {"notes": ["VASP then ran HSE06 on five of the defect's structures and on the perfect cell, with the atoms held. Those are the states that were stable in r²SCAN or might become so, and the hybrid hasn't tested any other charge. The valence-band top is the perfect cell's highest level, moved by r²SCAN's step from its k-point to the true top, and the gap of 2.4 eV is HSE06's by our DFT code.", "As the Fermi level rises through the gap, the defect's charge goes from +2 to 0, then −2. (+2/0) lies 0.72 eV above the valence-band top and 1.71 eV below the conduction-band bottom. It takes more than one electron at once (negative U), and there the charge +1 lies 0.37 eV higher. (0/−2) lies 0.88 eV above the valence-band top and 1.55 eV below the conduction-band bottom. It takes more than one electron at once (negative U), and there the charge −1 lies 0.18 eV higher.", "Counting from the valence-band top, the study from r²SCAN's energies, in the same gap, has (+2/−1) at 0.67 eV; (−1/−2) at 0.98 eV. That study's energy at a charge of −1 isn't plain r²SCAN's, whose self-interaction tends to spread a carrier. The trapped hole's energy is taken from its orbital, as calculated in the same structure without that carrier.", "At a charge of −2, it has 4 Se at 2.46 to 2.54 Å, where Ge had 4 Se at 2.33 to 2.38 Å. At a charge of 0, it has 4 Se at 2.49 to 2.73 Å, where Ge had 4 Se at 2.33 to 2.38 Å (of which 1 Se is now 3.51 Å away), and lies 1.5 Å off the site, and one Se atom has moved 1.0 Å off its site, and two Se have formed a bond of 2.46 Å. At a charge of +2, it has 4 Se at 2.46 to 2.71 Å, where Ge had 4 Se at 2.33 to 2.38 Å (of which 1 Se is now 4.17 Å away), and lies 1.8 Å off the site, and one Se atom has moved 2.3 Å off its site, and two Se have formed a bond of 2.39 Å.", "With self-interaction taken out, the study in r²SCAN traps a hole 0.98 eV from the valence-band top, at a charge of −1. Methods can differ by half an eV or more on such a carrier, even on one structure.", "HSE06 often makes so wide a gap too narrow, by a few tenths of an eV or, in the widest, by over 2 eV, so levels may lie further from one edge or both than is given, and one just inside the true gap may be missed.", "The remaining notes are on the crystal's structure and ground state.", "Learned potentials relaxed some other structures of this formula and put them higher, and DFT didn't calculate them, so one may still be lower."]}, "run_times": {"this_property": ["Our DFT code, r²SCAN single point (28 atoms, 18 k-points): 24 s on 4 vCPUs (AMD EPYC).", "Our DFT code, HSE06 single point with band energies (28 atoms, 18 k-points, bands at 1 k-point): 2.7 min on 32 vCPUs (AMD EPYC).", "Our DFT code, r²SCAN single point with band energies (28 atoms, 32 k-points, bands at 4 k-points): 13 s on 16 vCPUs (AMD EPYC).", "Our DFT code, r²SCAN DFPT Γ-point phonons, permittivity and Born charges with their ground state (28 atoms, 24 k-points, further k-points of its own for the field's response): 5.5 min on 16 vCPUs (AMD EPYC).", "pydefect, finite-size charge corrections, 37 runs: 2 to 4 s each on 4 vCPUs (AMD EPYC), summing to 98 s.", "Its runs, timed or not, include those on the perfect crystal, and the semilocal search for the defect's structures."]}}